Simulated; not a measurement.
{"formula": "C5H9NO3S", "space_group": "P2_12_12_1", "property": "orbital make-up of the electronic states", "method": {"name": "r²SCAN+rVV10, with Löwdin's projections of the states", "program": "our DFT code", "known_error": "In our tests on 61 crystals, our DFT code and VASP agreed within 0.05 eV on a centre and 1 point on a share nine times in ten, but another choice of orbitals often changes a share by 10 to 60% of itself, and typically moves a centre by 0.1 eV, or by 0.3 for an early metal's d and 0.7 for a metal's p."}, "notes": ["Our DFT code projects the states on free atoms' orbitals, made orthogonal by Löwdin's method, and our own script averages over energy, so counts and shares are approximate.", "A shell's centre is the mean energy of the middle 80% of its filled states, over all its element's atoms, and its marks are the means around their 10% and 90% points. Its count includes its share of the bonds, so a formally empty shell has one too.", "Energies are from the valence-band top, and states are counted down to −12 eV. A shell may have gaps between its marks, so its centre is a mean and needn't be a level. Weight in a distant band can pull a mark far out, and the centre too.", "The shares of the highest filled and the lowest empty state are means over any states that are degenerate with them. Those within 0.3 eV can differ, since a flatter band nearby can outweigh that state.", "The rest of the states lies in shells that aren't named, such as most elements' outer s, or in no orbital, as between the atoms.", "The remaining notes are on the crystal's structure and ground state.", "In a crystal of molecules, the gap in r²SCAN+rVV10 was typically 35 to 45% narrower than by G₀W₀ in our tests."], "caution": "Some of these results are doubtful; see the notes after them.", "structure": {"cell": {"a": 5.836, "b": 7.603, "c": 15.258}, "sites": [["C", "4a", 0.0393, 0.0472, 0.3909], ["C", "4a", 0.0817, 0.3027, 0.849], ["C", "4a", 0.1167, 0.7128, 0.6083], ["C", "4a", 0.206, 0.5755, 0.0778], ["C", "4a", 0.2123, 0.2363, 0.5907], ["H", "4a", 0.0287, 0.4299, 0.8237], ["H", "4a", 0.0293, 0.4613, 0.2578], ["H", "4a", 0.0024, 0.4773, 0.654], ["H", "4a", 0.09, 0.9124, 0.4048], ["H", "4a", 0.1571, 0.2233, 0.7971], ["H", "4a", 0.1541, 0.1354, 0.4258], ["H", "4a", 0.2113, 0.327, 0.8994], ["H", "4a", 0.1975, 1.0068, 0.0691], ["H", "4a", 0.2069, 0.5518, 0.0067], ["O", "4a", 0.0224, 0.2023, 0.619], ["O", "4a", 0.1346, 0.8808, 0.0662], ["O", "4a", 0.238, 0.2073, 0.0634], ["N", "4a", 0.1286, 0.5385, 0.6198], ["S", "4a", 0.0883, 0.0978, 0.2763]], "relaxed_in": "r²SCAN+rVV10", "starting_structure": "a measured one from the Crystallography Open Database"}, "values": {"filled_shells": {"C 2p": {"electrons_per_atom": 2.5, "centre_eV": -5.24, "lower_mark_eV": -8.5, "upper_mark_eV": -2.6}, "H 1s": {"electrons_per_atom": 0.6, "centre_eV": -5.51, "lower_mark_eV": -10.0, "upper_mark_eV": -2.7}, "O 2p": {"electrons_per_atom": 4.7, "centre_eV": -3.71, "lower_mark_eV": -7.9, "upper_mark_eV": -1.0}, "N 2p": {"electrons_per_atom": 3.7, "centre_eV": -5.36, "lower_mark_eV": -9.9, "upper_mark_eV": -1.0}, "S 3p": {"electrons_per_atom": 4.3, "centre_eV": -2.12, "lower_mark_eV": -5.9, "upper_mark_eV": -0.1}}, "shares_within_0.3_eV_of_the_valence_band_top_percent": {"S 3p": 81, "C 2p": 7, "O 2p": 5, "H 1s": 3, "N 2p": 2, "the rest": 2}, "shares_within_0.3_eV_of_the_conduction_band_bottom_percent": {"C 2p": 48, "O 2p": 27, "H 1s": 9, "N 2p": 3, "S 3p": 2, "the rest": 10}, "shares_of_the_highest_filled_state_percent": {"S 3p": 84, "C 2p": 5, "O 2p": 5, "H 1s": 4, "N 2p": 1, "the rest": 2}, "shares_of_the_lowest_empty_state_percent": {"C 2p": 47, "O 2p": 25, "H 1s": 12, "N 2p": 4, "S 3p": 2, "the rest": 11}}, "ground_state": {"method": "r²SCAN+rVV10", "program": "our DFT code", "energy_above_hull_meV_per_atom": 135, "magnetic_order": "none"}, "notes_on_the_results": {"notes": ["What a shell has below the lowest energy that is counted, as in the 2s bands of N, O and F, is left out, so its count can be short. That limit may run through a band here, so the marks and centres of H 1s may depend on it.", "The remaining notes are on the crystal's structure and ground state.", "Its volume ends 9% smaller than in the measured structure from which it began. The calculation leaves out thermal and zero-point expansion."]}, "run_times": {"this_property": ["Our DFT code, r²SCAN+rVV10 single point with density of states (76 atoms, 60 k-points, 320-point k-mesh for the density of states): 5.7 min on 16 vCPUs (Intel Xeon)."]}}